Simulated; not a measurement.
{"formula": "MgS", "space_group": "R3m", "property": "orbital make-up of the electronic states", "method": {"name": "r²SCAN, with Löwdin's projections of the states", "program": "our DFT code", "known_error": "In our tests on 61 crystals, our DFT code and VASP agreed within 0.05 eV on a centre and 1 point on a share nine times in ten, but another choice of orbitals often changes a share by 10 to 60% of itself, and typically moves a centre by 0.1 eV, or by 0.3 for an early metal's d and 0.7 for a metal's p."}, "notes": ["Our DFT code projects the states on free atoms' orbitals, made orthogonal by Löwdin's method, and our own script averages over energy, so counts and shares are approximate.", "A shell's centre is the mean energy of the middle 80% of its filled states, over all its element's atoms, and its marks are the means around their 10% and 90% points. Its count includes its share of the bonds, so a formally empty shell has one too.", "Energies are from the valence-band top, and states are counted down to −17 eV. A shell may have gaps between its marks, so its centre is a mean and needn't be a level. Weight in a distant band can pull a mark far out, and the centre too.", "The shares of the highest filled and the lowest empty state are means over any states that are degenerate with them. Those within 0.3 eV can differ, since a flatter band nearby can outweigh that state.", "The remaining notes are on the crystal's structure and ground state.", "The gap in r²SCAN is typically 20 to 30% too narrow, by our tests."], "caution": "Some of these results are doubtful; see the notes after them.", "structure": {"cell": {"a": 4.015, "c": 39.012}, "sites": [["Mg", "3a", 0, 0, 0], ["Mg", "3a", 0, 0, 0.1662], ["Mg", "3a", 0, 0, 0.4164], ["Mg", "3a", 0, 0, 0.5831], ["S", "3a", 0, 0, 0.1033], ["S", "3a", 0, 0, 0.3536], ["S", "3a", 0, 0, 0.5201], ["S", "3a", 0, 0, 0.937]], "relaxed_in": "r²SCAN", "starting_structure": "a calculated one from the Alexandria database"}, "values": {"filled_shells": {"S 3p": {"electrons_per_atom": 5.5, "centre_eV": -1.29, "lower_mark_eV": -2.7, "upper_mark_eV": -0.4}}, "shares_within_0.3_eV_of_the_valence_band_top_percent": {"S 3p": 98, "the rest": 2}, "shares_within_0.3_eV_of_the_conduction_band_bottom_percent": {"S 3p": 3, "the rest": 97}, "shares_of_the_highest_filled_state_percent": {"S 3p": 98, "the rest": 2}, "shares_of_the_lowest_empty_state_percent": {"the rest": 100}}, "ground_state": {"method": "r²SCAN", "program": "our DFT code", "energy_above_hull_meV_per_atom": 27, "magnetic_order": "none"}, "notes_on_the_results": {"notes": ["The rest of the states lies in shells that aren't named, such as most elements' outer s, or in no orbital, as between the atoms. At the conduction-band bottom it is so large that the named shells are a poor description. Most metals' empty p shells aren't projected on, so their neighbours' counts and shares take in part of that weight.", "The remaining notes are on the crystal's structure and ground state.", "The crystal lies 27 meV per atom above another structure of this formula, a measured one (COD 9008672) in space group Fm-3m."]}, "run_times": {"this_property": ["Our DFT code, r²SCAN single point with density of states (8 atoms, 7×7×7 k-mesh, 16×16×16 k-mesh for the density of states): 22 s on 16 vCPUs (AMD EPYC)."]}}